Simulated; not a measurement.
{"formula": "Fe3Co7", "space_group": "C2/m", "property": "magnetocrystalline anisotropy and orbital moments", "method": {"name": "r²SCAN with spin–orbit coupling, in the projected form, by second variation, summed by tetrahedra, without the spins' canting", "program": "dft", "known_error": "On 20 ferromagnetic metals in our tests, given their measured structures and orders, it had the measured easy direction for 16 and the anisotropy constant within a factor of two for 10, but another order can reverse its sign. r²SCAN has no unique form for spins that can tilt. On 60 random magnets with small cells, in the DFT code but with smearing, older PAW data and coarser k-meshes, the spin–orbit part in its multicollinear form, which we trust less, differed from the projected form's by a median of 21%, and had the other sign for 6."}, "notes": ["The anisotropy field is 2K/M, the magnetic hardness is √(K/μ₀M²), and the bound on the energy product is for a coercivity as large as that field.", "The anisotropy is for 0 K, and includes the dipolar energy. We haven't tested the orbital moments against measurements.", "An element's sites are numbered as they come in the structure.", "The remaining notes are on the crystal's structure and ground state.", "r²SCAN puts the magnetic metals Cr, Fe and Co too low in energy beside many of their compounds, so one that has been made can seem unstable, most of all where that element is among its competing phases.", "r²SCAN can give a metal moments that are too large, or that the real one lacks, and can choose the wrong order."], "caution": "The crystal's structure or ground state is in some doubt; see the notes after the results.", "structure": {"cell": {"a": 11.973, "b": 3.988, "c": 4.891, "beta": 105.83}, "sites": [["Fe", "2a", 0, 0, 0], ["Fe", "4i", 0.2012, 0, 0.7983], ["Co", "2c", 0, 0, 0.5], ["Co", "4i", 0.2001, 0, 0.299], ["Co", "4i", 0.3999, 0, 0.0991], ["Co", "4i", 0.4014, 0, 0.5978]], "relaxed_in": "r²SCAN", "starting_structure": "a calculated one from the Alexandria database"}, "values": {"anisotropy_constant_MJ_per_m3": 0.17, "anisotropy_energy_meV_per_magnetic_atom": 0.012, "easy_axis": "[3 0 −4]", "hard_axis": "[0.29 0 1]", "direction_is_clear_of_the_k_point_error": true, "anisotropy_field_T": 0.19, "magnetic_hardness_parameter": 0.2, "bound_on_the_energy_product_kJ_per_m3": 317, "spin_magnetisation_T": 2.29, "orbital_moments_μB": {"spins along [3 0 −4]": {"Fe1": 0.055, "Fe2": 0.054, "Co1": 0.068, "Co2": 0.066, "Co4": 0.085, "Co3": 0.066}, "spins along b": {"Fe1": 0.055, "Fe2": 0.053, "Co1": 0.068, "Co2": 0.066, "Co4": 0.084, "Co3": 0.065}}}, "measured": ["Measured on Fe0.3Co0.7 (alloy): magnetic anisotropy constant -0.0433 MJ/m³ (293 K, K1).", "Measured on Fe0.3Co0.7 (alloy): magnetic anisotropy constant -0.0433 MJ/m³ (293 K, K1; composition in %).", "Measured on Co70Fe30 (Im-3m): saturation magnetisation 1.933 T (298 K)."], "ground_state": {"method": "r²SCAN", "program": "dft", "energy_above_hull_meV_per_atom": 17, "magnetic_order": "ferromagnetic"}, "notes_on_the_results": {"notes": ["Spin–orbit coupling is added to the collinear state by second variation. In r²SCAN the spin moments within atomic spheres are Fe1 3.01, Fe2 3.02, Co1 2.04, Co2 1.98, Co4 2.08, Co3 2.00 μB. The magnetic atoms are taken to be those of Fe1, Fe2, Co1, Co2, Co4 and Co3.", "The easiest direction is [3 0 −4]. Spins along b cost 0.0121 meV per magnetic atom more, and along [0.29 0 1], the hardest, 0.0170. The barrier between the first two is K = 0.173 MJ/m³, to within about 0.013 from the k-points and how they are summed.", "In meV per magnetic atom, the energy along b less that along [3 0 −4] is made of +0.0105 from spin–orbit coupling in second variation with smearing, +0.0013 from removing the smearing and +0.0002 from the dipolar fields between the atoms (without a sample's shape). Half the change in each element's spin–orbit energy is Fe +0.0049, Co +0.0053. That splits what two elements cause together equally between them, and would add up to the first part if second order were exact.", "Orbital moments are means over a site's atoms, projected on orthogonalised (Löwdin) atomic orbitals, in second variation, and positive where parallel to the atom's spin.", "The dipolar part is summed over the spin density of the run without spin–orbit coupling. It leaves out each atom's field on itself, taking an atom to be all the points that lie nearest to it.", "In its projected form, r²SCAN sees the spin density only along the direction that is being tested, so a tilt of the spins away from that direction has no exchange field. Symmetry lets the spins cant when they lie along some of these directions. The projected form leaves out the energy of that canting, which can exceed the whole anisotropy, and reverse its sign.", "The finest k-mesh has 3,072 points. The directions' energies are summed on it by tetrahedra, which have no smearing but converge more slowly with the k-mesh. The density, the spin and orbital moments and the elements' shares have a Gaussian smearing of 0.1 eV. The PAW data and the cutoff, of 561 eV, are the defaults of the DFT code.", "The remaining notes are on the crystal's structure and ground state.", "The crystal's relaxation moved far from the starting structure."]}, "run_times": {"this_property": ["r²SCAN single point (10 atoms, 384 k-points, spin-polarised): 59 s on 8 vCPUs (Intel Xeon).", "NumPy and SciPy, dipolar sum over the spin density: 7 s on 8 vCPUs (Intel Xeon).", "r²SCAN single point with force-theorem magnetic anisotropy, continued from the converged state, 2 runs (10 atoms, 384 k-points, spin-polarised): 2.5 min and 17 min (3,072-point k-mesh for the non-self-consistent bands) on 8 vCPUs (Intel Xeon).", "Together these used 2.7 vCPU-hours."]}}